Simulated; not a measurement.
{"formula": "Ag9Au2Sb", "space_group": "P4/mmm", "property": "Mössbauer parameters", "of": {"nucleus": "197Au"}, "method": {"name": "r²SCAN", "program": "dft", "known_error": "Those of linear gold(I) were 11 to 38% too small, and those of square-planar gold(III) up to 1.9 mm/s off, most of all where the measured one is near zero."}, "notes": ["Spin–orbit coupling is left out, which can move the gradients at and beside Au and Sb. In our tests it moved some heavy elements' by next to nothing, and Bi's in Bi₂Se₃ by over half."], "caution": "Some of these results are doubtful; see the notes after them.", "values": {"sites": {"Au": {"isomer_shift_mm_per_s": null, "quadrupole_splitting_mm_per_s": 0.23}}}, "structure": {"cell": {"a": 4.169, "c": 12.413}, "sites": [["Ag", "1a", 0, 0, 0], ["Ag", "2e", 0, 0.5, 0.5], ["Ag", "2g", 0, 0, 0.338], ["Ag", "4i", 0, 0.5, 0.1762], ["Au", "2h", 0.5, 0.5, 0.3391], ["Sb", "1c", 0.5, 0.5, 0]], "relaxed_in": "r²SCAN", "starting_structure": "a calculated one from the Alexandria database"}, "ground_state": {"method": "r²SCAN", "program": "dft", "energy_above_hull_meV_per_atom": 24, "magnetic_order": "none"}, "notes_on_the_results": {"notes": ["The parameters are for atoms at rest. Velocities are for the γ ray of 77.3 keV. The splitting has the sign of eQVzz, for the ground level's tabulated quadrupole moment Q of +547 mb (Stone, IAEA, INDC(NDS)-0833, 2021).", "At Au the isomer shift comes out as +1.37 mm/s.", "At Au, a coarser mesh of k-points changes the quadrupole splitting by 0.07 mm/s.", "So its gradient, in 10²¹ V/m², isn't given as a value: Vzz = +2.17 along c and η = 0.", "By Löwdin's projections in the DFT code, Au's d orbitals hold 9.81 electrons, and dxy + dx²−y² − (dxz + dyz)/2 − dz² is 0.00, with z along the axis of Vzz. These counts move charge from anions to cations, so they compare only between sites with like neighbours, and to about 0.03 electron. A positive imbalance makes Vzz more positive, but uneven p orbitals, which aren't counted, often outweigh it.", "The isomer shift is against a source in Pt, from the density at the nucleus by a straight line that is fitted to the measured shifts of 12 sites. It misses those by nearly a fifth of their range, so the shift isn't given as a value."]}, "run_times": {"this_property": ["r²SCAN single point with electric field gradients (12 atoms, 864 k-points): 48 s on 4 vCPUs (Intel Xeon).", "r²SCAN single point with electric field gradients on a coarser k-mesh as a check (12 atoms, 392 k-points): 64 s on 4 vCPUs (Intel Xeon).", "r²SCAN single point (12 atoms, 392 k-points): 45 s on 4 vCPUs (AMD EPYC).", "Together these used 10 vCPU-minutes."]}}